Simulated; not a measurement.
{"formula": "LiScGeO4", "space_group": "Pnma", "property": "Seebeck coefficient against doping and temperature", "of": {"carriers": "electrons"}, "method": {"name": "Boltzmann equation at a constant relaxation time, on r²SCAN's bands with spin–orbit coupling", "program": "The DFT code and BoltzTraP2 26.3.1", "known_error": "In our only tests with gaps over 1 eV in r²SCAN, on three oxides and TiCoSb, whose gaps reach 2.2 eV, it fell short of all 14 measured coefficients, typically by a third. Our checks add no k-points between the lines that a note describes, so a value can occasionally be off by several times what they show, above all where many bands cross near an edge, as in a supercell."}, "notes": ["Each mass is that of one parabolic band with as many electrons and the same conductivity or Seebeck coefficient.", "The values without an axis are for grains of all orientations side by side.", "While one sign of carrier conducts, the coefficient depends on how the relaxation time changes with energy, and not on its length. The second set of values has scattering in proportion to the density of states, which in doped crystals missed measurements by more, nearly always falling short, and sometimes had the wrong sign.", "The highest power factor is sought among the dopings of 10¹⁷ to 10²¹ per cm³ that give the coefficient the carriers' own sign, and leave the Fermi level within 0.5 eV of the gap.", "Doping only moves the Fermi level in the static crystal's bands, which is crude at 10²¹ per cm³. Phonon drag and polarons are left out, and whether the crystal can be so doped or so heated isn't calculated.", "The remaining notes are on the crystal's structure and ground state.", "The gap in r²SCAN is typically 20 to 30% too narrow, by our tests."], "values": {"net_doping_per_cm3": [1e+18, 1e+19, 1e+20, 1e+21], "seebeck_coefficient_microvolt_per_K": {"300 K": [-434, -242, -86, -36], "600 K": [-530, -333, -155, -68], "900 K": [-600, -403, -218, -99]}, "seebeck_coefficient_with_scattering_by_density_of_states_microvolt_per_K": {"300 K": [-385, -194, -49, 58], "600 K": [-470, -274, -95, 42], "900 K": [-526, -328, -140, 15]}, "seebeck_coefficient_by_axis_microvolt_per_K": {"a": {"300 K": [-434, -241, -85, -24], "600 K": [-526, -330, -150, -39], "900 K": [-587, -390, -202, -62]}, "b": {"300 K": [-438, -245, -91, -57], "600 K": [-542, -346, -171, -101], "900 K": [-627, -430, -248, -136]}, "c": {"300 K": [-431, -238, -80, 9], "600 K": [-517, -321, -138, -10], "900 K": [-572, -375, -185, -40]}}, "conductivity_over_relaxation_time_1e18_per_ohm_m_s": {"300 K": [0.042, 0.42, 3.8, 20], "600 K": [0.037, 0.37, 3.4, 18], "900 K": [0.03, 0.29, 2.7, 15]}, "conductivity_over_relaxation_time_by_axis_1e18_per_ohm_m_s": {"a": {"300 K": [0.047, 0.46, 4.2, 19], "600 K": [0.041, 0.41, 3.7, 16], "900 K": [0.031, 0.31, 2.8, 13]}, "b": {"300 K": [0.045, 0.44, 4.2, 31], "600 K": [0.042, 0.42, 4.0, 28], "900 K": [0.036, 0.36, 3.4, 25]}, "c": {"300 K": [0.035, 0.35, 3.0, 8.8], "600 K": [0.03, 0.29, 2.6, 8.3], "900 K": [0.022, 0.21, 1.9, 7.2]}}, "fermi_level_above_the_conduction_band_bottom_eV": {"300 K": [-0.06, 0.0, 0.11, 0.37], "600 K": [-0.19, -0.07, 0.08, 0.33], "900 K": [-0.35, -0.17, 0.03, 0.29]}, "conductivity_mass_in_electron_masses": {"300 K": [0.67, 0.67, 0.74, 1.4], "600 K": [0.75, 0.76, 0.83, 1.6], "900 K": [0.95, 0.96, 1.0, 1.8]}, "seebeck_mass_in_electron_masses": {"300 K": [0.63, 0.63, 0.65, 1.2], "600 K": [0.66, 0.66, 0.69, 1.2], "900 K": [0.76, 0.76, 0.81, 1.2]}, "highest_power_factor_over_relaxation_time_1e10_W_per_m_K2_s": {"300 K": 3.1, "600 K": 8.2, "900 K": 15}, "doping_at_that_power_factor_per_cm3": {"300 K": 4e+19, "600 K": 1e+20, "900 K": 5e+20}, "seebeck_coefficient_at_that_power_factor_microvolt_per_K": {"300 K": -134, "600 K": -140, "900 K": -121}, "gap_of_these_bands_eV": 4.79}, "structure": {"cell": {"a": 10.653, "b": 5.992, "c": 4.963}, "sites": [["Li", "4a", 0, 0, 0], ["Sc", "4c", 0.2285, 0.25, 0.4966], ["Ge", "4c", 0.4105, 0.25, 0.052], ["O", "4c", 0.0585, 0.25, 0.2982], ["O", "4c", 0.4037, 0.25, 0.7047], ["O", "8d", 0.1723, 0.5296, 0.7155]], "relaxed_in": "r²SCAN", "starting_structure": "a calculated one from the Materials Project"}, "ground_state": {"method": "r²SCAN", "program": "dft", "energy_above_hull_meV_per_atom": 5, "magnetic_order": "none"}, "notes_on_the_results": {"notes": ["The bands have a gap of 4.79 eV, against a gap of 4.79 eV without spin–orbit coupling.", "Within 0.3 eV of their bottom, the conduction bands have minima at Γ (one valley).", "The sums count the calculated bands' states within 1.2 eV of the band edges, with BoltzTraP2's limit on the Fermi function's argument (fd._FD_XMAX) set to 60. For the second set, our script finds the mean squared velocity at each energy in bins of 0.005 meV, on up to eight randomly shifted k-meshes.", "BoltzTraP2 interpolated the bands from 513 k-points that symmetry leaves distinct, and misses further points near the edges by about 1 meV. The crystal's lattice planes lie up to 10.7 Å apart, so each k-point near a band edge was put on a line of 16 across the zone, at right angles to those planes. As a check, the sums were repeated with lines of half as many, and with a Fourier series that is smoother from one line to the next, each time with other random shifts. That changes the given tables of Seebeck coefficients and conductivities by 2% or less, with a coefficient's size taken as at least 86 μV/K and at most 500."]}, "run_times": {"this_property": ["r²SCAN+SOC single point with band energies, 3 runs (28 atoms, 36 k-points): from 19 s (bands at 33 k-points) to 1.8 min (bands at 90 k-points) on 16 vCPUs, summing to 2.7 min.", "r²SCAN+SOC single point with band energies, 3 runs (28 atoms, 36 k-points): from 68 s (bands at 131 k-points) to 4.1 min (bands at 132 k-points) on 16 vCPUs (Intel Xeon), summing to 8.9 min.", "BoltzTraP2, band interpolation and Boltzmann transport, 3 runs (28 atoms, 25 bands): from 22 s to 28 s (both of those: 513 irreducible k-points) on 4 vCPUs (Intel Xeon), summing to 74 s.", "BoltzTraP2, band interpolation and search for valleys (28 atoms, 25 bands, 124 irreducible k-points): 3 s on 4 vCPUs (AMD EPYC).", "Together these used 3.2 vCPU-hours."]}}